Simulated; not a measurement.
{"formula": "LaZnCl5", "space_group": "C2/c", "property": "Bader charges", "method": {"name": "r²SCAN+rVV10, with Bader's analysis of the density", "program": "our DFT code", "known_error": "In our tests on over 100 crystals, our DFT code's and VASP's mean charges of an element differed by 0.01 e in the median, and by about 0.3 e at most, in perchlorates, where our DFT code's match a calculation with all the electrons."}, "notes": ["Sites are numbered by element in the order of the structure's list, and are given only where an element's atoms differ by 0.05 e or more.", "A Bader charge is not an oxidation state: in a salt it's usually smaller, and in an alloy it also counts how the atoms share the space.", "Our own script averages the atoms' charges, and gives any maximum of the density on a bond between two like atoms of a non-metal or metalloid to those atoms.", "The remaining notes are on the crystal's structure and ground state.", "The gap of a halide in r²SCAN+rVV10 is typically 25 to 35% too narrow, by our tests."], "structure": {"cell": {"a": 10.537, "b": 9.086, "c": 10.347, "beta": 118.62}, "sites": [["La", "4c", 0.25, 0.25, 0], ["Zn", "4e", 0, 0.1687, 0.25], ["Cl", "4e", 0, 0.6666, 0.25], ["Cl", "8f", 0.1234, 0.3201, 0.175], ["Cl", "8f", 0.155, 0.0429, 0.4536]], "relaxed_in": "r²SCAN+rVV10", "starting_structure": "a calculated one from the Alexandria database"}, "values": {"mean_charges_e": {"La": 2.15, "Zn": 1.2, "Cl": -0.67}, "charges_of_unlike_sites_e": {"Cl1": -0.71, "Cl2": -0.66, "Cl3": -0.66}, "mean_basin_volumes_Å3": {"La": 21.0, "Zn": 12.6, "Cl": 35.0}}, "ground_state": {"method": "r²SCAN+rVV10", "program": "our DFT code", "energy_above_hull_meV_per_atom": 126, "magnetic_order": "none"}, "notes_on_the_results": {"notes": ["The basins leave out 4% of the cell, where the density is under 0.001 electrons per bohr³."]}, "run_times": {"this_property": ["Our DFT code, r²SCAN+rVV10 single point with Bader charges (14 atoms, 96 k-points): 9 s on 16 vCPUs (AMD EPYC)."]}}